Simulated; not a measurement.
{"formula": "Sr8PdPtAu2", "space_group": "P2/m", "property": "electric field gradients and quadrupole couplings", "method": {"name": "r²SCAN", "program": "our DFT code", "known_error": "These runs use's own PAW data, which differ from the ground state's."}, "notes": ["The gradients are for atoms at rest. Vzz is the tensor's principal value of largest size. A coupling is the size of eQVzz/h, for the isotope's tabulated quadrupole moment Q (Stone, IAEA, INDC(NDS)-0833, 2021). A site's number counts its element's sites in the structure's order.", "Spin–orbit coupling is left out, which can move the gradients at and beside Pt and Au. In our tests it moved some heavy elements' by next to nothing, and Bi's in Bi₂Se₃ by over half.", "We haven't compared a gradient at Pt with measurement, so the known error doesn't cover it."], "caution": "Some of these results are doubtful; see the notes after them.", "values": {"sites": {"Sr1": {"Vzz_1e21_V_per_m2": 4.81, "asymmetry": 0.97, "isotope": "87Sr", "quadrupole_coupling_size_MHz": 35.4, "highest_NQR_line_MHz": 5.43}, "Sr2": {"Vzz_1e21_V_per_m2": -4.97, "asymmetry": 0.92, "isotope": "87Sr", "quadrupole_coupling_size_MHz": 36.6, "highest_NQR_line_MHz": 5.66}, "Sr3": {"Vzz_1e21_V_per_m2": 5.05, "asymmetry": 0.56, "isotope": "87Sr", "quadrupole_coupling_size_MHz": 37.3, "highest_NQR_line_MHz": 6.05}, "Pd": {"Vzz_1e21_V_per_m2": -1.49, "asymmetry": 0.01, "isotope": "105Pd", "quadrupole_coupling_size_MHz": 23.8, "highest_NQR_line_MHz": 7.15}, "Pt": {"Vzz_1e21_V_per_m2": -2.51, "asymmetry": 0.86}, "Au": {"Vzz_1e21_V_per_m2": -3.26, "asymmetry": 0.5, "Vzz_axis": "at 73° to its shortest bond (to Sr)", "isotope": "197Au", "quadrupole_coupling_size_MHz": 43.1, "highest_NQR_line_MHz": 22.4}}}, "structure": {"cell": {"a": 7.204, "b": 9.005, "c": 7.395, "beta": 90.03}, "sites": [["Sr", "2m", 0.2644, 0, 0.6804], ["Sr", "2n", 0.2621, 0.5, 0.6835], ["Sr", "4o", 0.223, 0.2525, 0.171], ["Pd", "1a", 0, 0, 0], ["Pt", "1b", 0, 0.5, 0], ["Au", "2l", 0.5, 0.2511, 0.5]], "relaxed_in": "r²SCAN", "starting_structure": "a calculated one from the Alexandria database"}, "ground_state": {"method": "r²SCAN", "program": "our DFT code", "energy_above_hull_meV_per_atom": 9, "magnetic_order": "none"}, "notes_on_the_results": {"notes": ["At Au, a coarser mesh of k-points changes the gradient by 14%.", "By Löwdin's projections in our DFT code, Au's d orbitals hold 9.69 electrons, and dxy + dx²−y² − (dxz + dyz)/2 − dz² is 0.00, with z along the axis of Vzz. These counts move charge from anions to cations, so they compare only between sites with like neighbours, and to about 0.03 electron. A positive imbalance makes Vzz more positive, but uneven p orbitals, which aren't counted, often outweigh it.", "The gradient at Pd and Pt is what is left of large parts that cancel. In our repeats of gradients over 0.3 × 10²¹ V/m² that passed our other checks, our DFT code's and VASP's sizes differed by over a quarter at 3 of 36 sites of Pd.", "The gradient at Au is less sure than the known error says. Those of linear gold(I) were 11 to 38% too small, and those of square-planar gold(III) up to 1.9 mm/s off, most of all where the measured one is near zero.", "At Sr1, Sr2, Sr3, Pd and Pt, a coarser mesh of k-points may change the gradient by up to a quarter, or by 0.04 × 10²¹ V/m² where it is small.", "Where the asymmetry is near 1, Vzz's sign and axis say little."]}, "run_times": {"this_property": ["Our DFT code, r²SCAN single point with electric field gradients (12 atoms, 420 k-points): 54 s on 16 vCPUs (Intel Xeon).", "Our DFT code, r²SCAN single point with electric field gradients on a coarser k-mesh as a check (12 atoms, 200 k-points): 4.1 min on 4 vCPUs (Intel Xeon).", "Our DFT code, r²SCAN single point (12 atoms, 200 k-points): 22 s on 16 vCPUs (AMD EPYC).", "Together these used 37 vCPU-minutes."]}}